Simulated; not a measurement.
{"formula": "Ca2AgRh3O8", "space_group": "R3m", "property": "a calculation that gave no result", "of": {"calculation": "the phonons' Boltzmann equation", "settings": {"functional": "r2SCAN", "temperature": 300, "grain": 100}}, "method": {"name": "the phonons' Boltzmann equation, for the crystal as relaxed in r²SCAN", "program": "dft"}, "notes": ["The remaining notes are on the crystal's structure and ground state.", "r²SCAN can choose the wrong magnetic order, or give one to a crystal that really has none."], "caution": "The crystal's structure or ground state is in some doubt; see the notes after the results.", "structure": {"cell": {"a": 6.262, "c": 15.953}, "sites": [["Ag", "3a", 0, 0, 0], ["Ca", "3a", 0, 0, 0.2499], ["Ca", "3a", 0, 0, 0.6308], ["Rh", "9b", 0.1672, 0.8328, 0.4618], ["O", "3a", 0, 0, 0.3968], ["O", "3a", 0, 0, 0.8591], ["O", "9b", 0.1495, 0.8505, 0.7327], ["O", "9b", 0.1855, 0.8145, 0.1951]], "relaxed_in": "r²SCAN", "starting_structure": "a calculated one from the Alexandria database"}, "ground_state": {"method": "r²SCAN", "program": "dft", "energy_above_hull_meV_per_atom": 69, "magnetic_order": "antiferromagnetic"}, "notes_on_the_results": {"notes": ["The conductivity isn't settled, since in 2 of the first 2 pairs of displaced supercells the electrons settled with other magnetic moments than the crystal's at rest.", "The remaining notes are on the crystal's structure and ground state.", "In its magnetic order, a distortion shifts atoms by up to 0.01 Å, which is averaged out in the structure that is given.", "Without a U, the gap in r²SCAN of a compound with moments on an open d shell can be several times too narrow.", "The ground state leaves out spin–orbit coupling, which is strong on Rh, and can change or remove the moments, and with them the order and any gap."]}, "run_times": {"this_calculation": ["Drawing of randomly displaced supercells: 2 s on 4 vCPUs (AMD EPYC).", "r²SCAN single point, 4 runs (spin-polarised): from 1.9 min (84 atoms, 24 k-points) to 12 min (140 atoms, 12 k-points) on 16 vCPUs, summing to 20 min.", "Together these used 5.4 vCPU-hours."]}}